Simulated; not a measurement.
{"formula": "PbTe", "space_group": "Fm-3m", "property": "the band gap as a Kohn–Sham gap plus an explicit derivative discontinuity", "method": {"name": "the GLLB-SC potential, starting from the crystal as relaxed in r²SCAN+rVV10", "program": "GPAW 26.7.0", "run_in": "GLLB-SC", "in_general": "Kuisma and colleagues' potential (2010) models exact exchange, and jumps when an electron is added. It runs self-consistently on the ground state's structure, in any antiferromagnetic order, without spin–orbit coupling. Against measured gaps (Tran and Blaha's list, 2017), at measured cells, ours err by 0.35 eV without bias for 29 common s–p semiconductors. They average 0.8 eV too high for 19 wide-gap insulators, and 0.9 too low for four copper(I) compounds. GPAW gives the levels and the discontinuity, and our own scripts find the band edges. Any check in JDFTx uses pseudopotentials from an atomic solver of our own, since it can't read GPAW's files."}, "values": {"band_gap_in_GLLB-SC_in_eV": 1.44, "excess_of_the_least_direct_gap_over_the_band_gap_in_GLLB-SC_in_eV": 0}, "structure": {"cell": {"a": 6.492}, "sites": [["Pb", "4a", 0, 0, 0], ["Te", "4b", 0.5, 0.5, 0.5]], "relaxed_in": "r²SCAN+rVV10", "starting_structure": "a measured one from the Crystallography Open Database"}, "notes_on_the_results": {"notes": ["Band gap in GLLB-SC, by GPAW, on the structure that r²SCAN+rVV10 gave: 1.44 eV, direct, at L.", "The Kohn–Sham levels lie 0.98 eV apart, and the derivative discontinuity raises the empty ones by 0.45 eV.", "Band gap in r²SCAN+rVV10 itself, by our DFT code in the ground state: 1.02 eV, direct, at L."]}, "run_times": {"this_calculation": ["GPAW, GLLB-SC ground state and band-edge search (2 atoms, 5×5×5 k-mesh): 24 s on 16 vCPUs (AMD EPYC)."]}}